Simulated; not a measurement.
{"formula": "MnAu2(CN)8·8H2O", "space_group": "P-1", "property": "electric field gradients and quadrupole couplings", "method": {"name": "r²SCAN+rVV10", "program": "dft", "known_error": "These runs use the DFT code's usual PAW data, as the ground state did."}, "notes": ["The gradients are for atoms at rest. Vzz is the tensor's principal value of largest size. A coupling is the size of eQVzz/h, for the isotope's tabulated quadrupole moment Q (Stone, IAEA, INDC(NDS)-0833, 2021). A site's number counts its element's sites in the structure's order.", "Spin–orbit coupling is left out, which can move the gradients at and beside Au. In our tests it moved some heavy elements' by next to nothing, and Bi's in Bi₂Se₃ by over half.", "The gradients are those of the magnetic state, whose order, uneven filling of the orbitals or slight distortion can give a site a gradient or an asymmetry that the structure's symmetry forbids. Where it makes a site's atoms differ, the largest is given. An NQR line leaves out the hyperfine field of that order, which would split it.", "Our tests had no ²H, and no ¹⁴N in a molecule. Where water or a CH₃, NH₃ or NH₄ group turns, a measured coupling is an average, and can be far smaller.", "The remaining notes are on the crystal's structure and ground state.", "Without a U, the gap in r²SCAN+rVV10 of a compound with moments on an open d shell can be several times too narrow.", "r²SCAN+rVV10 can choose the wrong magnetic order, or give one to a crystal that really has none."], "caution": "Some of these results are doubtful; see the notes after them.", "values": {"sites": {"Mn": {"Vzz_1e21_V_per_m2": -1.47, "asymmetry": 0.25, "isotope": "55Mn", "quadrupole_coupling_size_MHz": 11.8, "highest_NQR_line_MHz": 3.48}, "Au1": {"Vzz_1e21_V_per_m2": 58.0, "asymmetry": 0.04, "Vzz_axis": "at 90° to its shortest bond (to C)", "isotope": "197Au", "quadrupole_coupling_size_MHz": 768, "highest_NQR_line_MHz": 384}, "Au2": {"Vzz_1e21_V_per_m2": 61.5, "asymmetry": 0.04, "Vzz_axis": "at 90° to its shortest bond (to C)", "isotope": "197Au", "quadrupole_coupling_size_MHz": 814, "highest_NQR_line_MHz": 407}, "C1": {"Vzz_1e21_V_per_m2": -4.42, "asymmetry": 0.02}, "C2": {"Vzz_1e21_V_per_m2": -4.56, "asymmetry": 0.07}, "C3": {"Vzz_1e21_V_per_m2": -4.62, "asymmetry": 0.04}, "C4": {"Vzz_1e21_V_per_m2": -4.45, "asymmetry": 0.08}, "O1": {"Vzz_1e21_V_per_m2": -11.2, "asymmetry": 0.81, "isotope": "17O", "quadrupole_coupling_size_MHz": 6.94, "highest_NQR_line_MHz": 1.89}, "O2": {"Vzz_1e21_V_per_m2": -13.8, "asymmetry": 0.68, "isotope": "17O", "quadrupole_coupling_size_MHz": 8.56, "highest_NQR_line_MHz": 2.39}, "O3": {"Vzz_1e21_V_per_m2": -11.9, "asymmetry": 0.92, "isotope": "17O", "quadrupole_coupling_size_MHz": 7.37, "highest_NQR_line_MHz": 1.98}, "O4": {"Vzz_1e21_V_per_m2": -11.7, "asymmetry": 0.88, "isotope": "17O", "quadrupole_coupling_size_MHz": 7.26, "highest_NQR_line_MHz": 1.96}, "N1": {"Vzz_1e21_V_per_m2": -7.82, "asymmetry": 0.07, "isotope": "14N", "quadrupole_coupling_size_MHz": 3.87, "highest_NQR_line_MHz": 2.97}, "N2": {"Vzz_1e21_V_per_m2": -8.17, "asymmetry": 0.09, "isotope": "14N", "quadrupole_coupling_size_MHz": 4.04, "highest_NQR_line_MHz": 3.12}, "N3": {"Vzz_1e21_V_per_m2": -6.8, "asymmetry": 0.08, "isotope": "14N", "quadrupole_coupling_size_MHz": 3.36, "highest_NQR_line_MHz": 2.59}, "N4": {"Vzz_1e21_V_per_m2": -8.04, "asymmetry": 0.1, "isotope": "14N", "quadrupole_coupling_size_MHz": 3.97, "highest_NQR_line_MHz": 3.08}, "H1": {"Vzz_1e21_V_per_m2": 2.97, "asymmetry": 0.13, "isotope": "2H", "quadrupole_coupling_size_MHz": 0.206, "highest_NQR_line_MHz": 0.161}, "H2": {"Vzz_1e21_V_per_m2": 3.0, "asymmetry": 0.11, "isotope": "2H", "quadrupole_coupling_size_MHz": 0.207, "highest_NQR_line_MHz": 0.161}, "H3": {"Vzz_1e21_V_per_m2": 3.65, "asymmetry": 0.13, "isotope": "2H", "quadrupole_coupling_size_MHz": 0.252, "highest_NQR_line_MHz": 0.197}, "H4": {"Vzz_1e21_V_per_m2": 3.41, "asymmetry": 0.11, "isotope": "2H", "quadrupole_coupling_size_MHz": 0.236, "highest_NQR_line_MHz": 0.183}, "H5": {"Vzz_1e21_V_per_m2": 3.01, "asymmetry": 0.15, "isotope": "2H", "quadrupole_coupling_size_MHz": 0.208, "highest_NQR_line_MHz": 0.164}, "H6": {"Vzz_1e21_V_per_m2": 3.12, "asymmetry": 0.12, "isotope": "2H", "quadrupole_coupling_size_MHz": 0.216, "highest_NQR_line_MHz": 0.168}, "H7": {"Vzz_1e21_V_per_m2": 3.62, "asymmetry": 0.1, "isotope": "2H", "quadrupole_coupling_size_MHz": 0.25, "highest_NQR_line_MHz": 0.194}, "H8": {"Vzz_1e21_V_per_m2": 3.1, "asymmetry": 0.11, "isotope": "2H", "quadrupole_coupling_size_MHz": 0.214, "highest_NQR_line_MHz": 0.167}}}, "structure": {"cell": {"a": 6.407, "b": 8.312, "c": 10.249, "alpha": 93.72, "beta": 104.51, "gamma": 99.55}, "sites": [["Mn", "1a", 0, 0, 0], ["Au", "1f", 0.5, 0, 0.5], ["Au", "1g", 0, 0.5, 0.5], ["C", "2i", -0.0062, 0.5752, 0.3187], ["C", "2i", 0.0985, 0.7299, 0.5891], ["C", "2i", 0.3273, 0.0077, 0.3102], ["C", "2i", 0.4518, 0.2236, 0.5525], ["O", "2i", 0.0182, 0.2654, 0.0304], ["O", "2i", 0.267, 0.0325, 0.9073], ["O", "2i", 0.4015, 0.4519, 0.163], ["O", "2i", 0.4116, 0.7017, 1.0005], ["N", "2i", -0.0156, 0.6155, 0.2121], ["N", "2i", 0.1561, 0.8627, 0.6422], ["N", "2i", 0.2313, 0.0128, 0.1997], ["N", "2i", 0.427, 0.3536, 0.5842], ["H", "2i", 0.0207, 0.3113, 0.9441], ["H", "2i", 0.1479, 0.3315, 0.0973], ["H", "2i", 0.2436, 0.9958, 0.8118], ["H", "2i", 0.2618, 0.7226, 0.9729], ["H", "2i", 0.3928, 0.1251, 0.9355], ["H", "2i", 0.4058, 0.6181, 0.0641], ["H", "2i", 0.473, 0.497, 0.2566], ["H", "2i", 0.4997, 0.3931, 0.1265]], "relaxed_in": "r²SCAN+rVV10", "starting_structure": "a calculated one from the Materials Cloud three-dimensional crystals database, as copied in the data set Massive Atomic Diversity"}, "ground_state": {"method": "r²SCAN+rVV10", "program": "dft", "energy_above_hull_meV_per_atom": 299, "magnetic_order": "ferromagnetic", "kind_of_order_is_decided_in_this_method": false}, "notes_on_the_results": {"notes": ["By Löwdin's projections in the DFT code, Au1's d orbitals hold 9.07 electrons, and dxy + dx²−y² − (dxz + dyz)/2 − dz² is −0.60, with z along the axis of Vzz; Au2's d orbitals hold 9.07 electrons, and dxy + dx²−y² − (dxz + dyz)/2 − dz² is −0.60, with z along the axis of Vzz. These counts move charge from anions to cations, so they compare only between sites with like neighbours, and to about 0.03 electron. A positive imbalance makes Vzz more positive, but uneven p orbitals, which aren't counted, often outweigh it.", "The gradient at Au1 and Au2 is less sure than the known error says. Those of linear gold(I) were 11 to 38% too small, and those of square-planar gold(III) up to 1.9 mm/s off, most of all where the measured one is near zero.", "Where the asymmetry is near 1, Vzz's sign and axis say little.", "The remaining notes are on the crystal's structure and ground state.", "The magnetic order is undecided, since the lowest states are too close to rank with confidence."]}, "run_times": {"this_property": ["r²SCAN+rVV10 single point with electric field gradients (43 atoms, 96 k-points, spin-polarised): 1.9 min on 16 vCPUs (Intel Xeon).", "r²SCAN+rVV10 single point (43 atoms, 96 k-points, spin-polarised): 1.8 min on 16 vCPUs (AMD EPYC).", "Together these used 59 vCPU-minutes."]}}